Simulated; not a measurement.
{"formula": "Sb2S3", "space_group": "Pnma", "property": "the electronic and static permittivities, Born charges and optical vibrations at Γ", "method": {"name": "the dielectric response, starting from the crystal as relaxed in HSE06+D3", "program": "our DFT code", "as_run": ["Our DFT code calculated the response to a field and the vibrations at Γ by perturbation theory in HSE06+D3, for the relaxed crystal. The force constants come from a coarser k-mesh than usual, and are corrected by the change that r²SCAN shows between the two."], "in_general": "Perturbation theory gives the electronic permittivity and, except in most magnets, the Born charges. Where it can't take the ground state's functional, another stands in. Harmonic vibrations give the ions' part. Against measurements, r²SCAN's electronic permittivity was typically 5% off (HSE06's 2%), at worst 31% high or 66% low, and the top frequency 3%. Across 120 crystals, r²SCAN's static permittivity was typically 4% off below 20, and 21% above. Our DFT code gives the electrons' response and force constants. A repeat uses VASP. Our own scripts take slopes where runs give only forces or Berry phases, impose symmetry and sum rules, find the modes, and apply Gonze and Lee's formulas."}, "notes": ["Our DFT code calculated the response to a field and the vibrations at Γ by perturbation theory in HSE06+D3, for the relaxed crystal. The force constants come from a coarser k-mesh than usual, and are corrected by the change that r²SCAN shows between the two."], "caution": "Some of these results are doubtful; see the notes after them.", "values": {"electronic_permittivity": null, "static_permittivity": null, "refractive_index": null, "birefringence": null, "lowest_optical_vibration_at_Γ_in_cm⁻¹": null, "highest_vibration_at_Γ_without_the_longitudinal_shift_in_cm⁻¹": null, "highest_vibration_at_Γ_with_the_longitudinal_shift_in_cm⁻¹": null}, "structure": {"cell": {"a": 11.036, "b": 3.795, "c": 10.968}, "sites": [["Sb", "4c", 0.0241, 0.25, 0.1744], ["Sb", "4c", 0.3466, 0.25, 0.9655], ["S", "4c", 0.0507, 0.25, 0.6238], ["S", "4c", 0.2095, 0.25, 0.3074], ["S", "4c", 0.3756, 0.25, 0.5609]], "relaxed_in": "HSE06+D3", "starting_structure": "a measured one from the Crystallography Open Database"}, "notes_on_the_results": {"notes": ["This tool's values are printed only as calculated, and are too unsure to count as results. The response to a field didn't converge with the k-points of our usual mesh, and a run on a finer one gave no result.", "Electronic permittivity ε∞, with the ions held: 8.12 along a, 13.33 along b and 12.15 along c, with a mean of 11.20. Well below the gap and above the vibrations, the mean gives a refractive index of 3.347, and the birefringence is 0.803.", "Born charges in e, as means over directions: Sb1 +4.81 (principal values +2.34, +5.39 and +6.70), Sb2 +4.88 (principal values +3.01, +4.43 and +7.20), S1 −3.37 (principal values −4.15, −4.12 and −1.84), S2 −2.98 (principal values −3.92, −3.58 and −1.44), S3 −3.34 (principal values −4.55, −3.94 and −1.53).", "Static permittivity, with the ions free and the cell held: 12.4 along a, 134 along b and 76.8 along c, with a mean of 74.3. Of the 63.1 that the ions add to the mean, 22.6 comes from the vibration at 50 cm⁻¹ (kinetic energy 89% Sb and 11% S), 16.9 from that at 119 cm⁻¹ (71% S and 29% Sb) and 12.6 from that at 92 cm⁻¹ (56% Sb and 44% S). The lowest vibration that adds 0.1 or more is at 36 cm⁻¹ (76% Sb and 24% S), and adds 0.14. The polar vibrations' mean frequency, weighted by what each adds and taken over inverse squares, is 68 cm⁻¹.", "Optical vibrations at Γ, without the longitudinal shift, run from 29 to 357 cm⁻¹, and number 57. The lowest one's kinetic energy is 88% Sb and 12% S, and the highest one's 81% S and 19% Sb. With the field that a long polar wave brings, the highest frequency in any direction is 358 cm⁻¹."], "on_the_method": {"caveats": ["This tool's values are printed only as calculated, and are too unsure to count as results."]}}, "run_times": {"this_calculation": ["Our DFT code, HSE06+D3 DFPT Γ-point phonons with their ground state (20 atoms, 12 k-points): 26 min on 32 vCPUs (AMD EPYC).", "Our DFT code, r²SCAN DFPT Γ-point phonons with their ground state, 2 runs (20 atoms): 2.8 min (12 k-points) and 7.3 min (48 k-points) on 16 vCPUs (Intel Xeon).", "Our DFT code, HSE06 single point (20 atoms, 20 k-points): 3.1 min on 16 vCPUs (Intel Xeon).", "Our DFT code, HSE06 DFPT permittivity and Born charges with their ground state (20 atoms, 20 k-points): 16 min on 32 vCPUs (AMD EPYC).", "Our DFT code, r²SCAN DFPT permittivity and Born charges with their ground state, 2 runs (20 atoms): 2.0 min (20 k-points) and 9.2 min (48 k-points, 320-point k-mesh for the field's response in a reduced basis) on 16 vCPUs.", "Our DFT code, r²SCAN DFPT permittivity and Born charges with their ground state (20 atoms, 224 k-points, 1,152-point k-mesh for the field's response in a reduced basis): 6.1 min on 32 vCPUs (AMD EPYC).", "Our DFT code, HSE06 DFPT permittivity and Born charges with their ground state, unfinished (20 atoms, 108 k-points): 10 h on 32 vCPUs (AMD EPYC).", "Together these used 352 vCPU-hours."]}}